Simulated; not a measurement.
{"defect": "Ga in place of As (an antisite)", "place": "7.4 Å into the GaAs from interface 2, the lower cation-terminated (001) face of GaAs under HfO₂", "stack": "HfO₂ on Ga-terminated GaAs(001)", "series": ["Ga on the As site of GaAs in a stack of HfO₂ on Ga-terminated GaAs(001), by its depth at interface 2, the lower cation-terminated (001) face of GaAs under HfO₂"], "model": "The clean cell has 215 atoms and is 11.3 × 11.3 Å in the plane. It repeats 15 Å of GaAs and 13 Å of amorphous HfO₂, with no vacuum. The cell is a periodic stack of 15 Å of GaAs(001), at its own r²SCAN lattice in the plane, and 13 Å of amorphous HfO₂, of about 9.5 g/cm³. The channel's two faces have 30 Ga–O and 2 Ga–H bonds. The film has just enough oxygen to close every shell. The learned potentials NEP89 and PET-MAD melted the film and cooled it over about 160 ps, with restraints that kept the faces' chosen bonds, the layers and a small dipole, and kept it from crystallising. It was chosen from several such quenches for a clean gap and a weak field in the channel, in r²SCAN. r²SCAN made and undid 12 defects in it, to let it settle, and relaxed its atoms and its period. A real interface has many local structures, and this is only one model.", "method": "Plane-wave PAW DFT in our DFT code, with waves that fade out about a cutoff of 510 eV and end at 561, the one k-point (¼, ¼, ¼) and 0.01 eV of Gaussian smearing. The meta-GGA r²SCAN and the screened hybrid HSE06 each relaxed all the atoms, at a fixed lattice. The learned potential PET-MAD, which knows no charge, relaxed 46 starts near this site and proposed 10 forms. Rough neutral single points, and then the relaxed states' orbitals, suggested which charges could be stable with the Fermi level between about -0.2 and 1.5 eV on HSE06's scale below. No charge past ±4 was tried, nor past ±2 in a cell that differs from the clean one only by an O atom or an added H. r²SCAN relaxed the likeliest forms, and some that were built by rule, with the charge +4, +3, +2, +1, 0, −1 or −2. In each charge that it held, it also relaxed any new form among the lowest two that another learned potential found from those forms and 32 or more distortions. That search had two rounds, whose starts and forms are counted together, repeats included. The second had more and other distortions, and handed up to twice as many forms to r²SCAN. HSE06 relaxed the lowest of them and further starts, with the charge +2, +1, 0, −1 or −2. Each charge's lowest state was then solved again, in every functional, with a free spin and a search for lower electronic states. A charge counts only if it stays at the defect. Its periodic images are removed by this study's own solution of Komsa and Pasquarello's model, with a Gaussian charge and a fitted dipole between layers of calculated permittivity, lined up at the far atoms. As a check, HSE06 relaxed each state again in a cell of twice the area, without that search. A layer's band edges are calculated apart, in the same functional on a k-mesh, and lined up by the potential at its inner atoms. They are the bulk material's, and lack a thin layer's confinement, though a monolayer's are those of the lone sheet. A crystal's have r²SCAN's shift from spin–orbit coupling, which nothing else has, and a glass's lie in the tails of its bands. No energy has vibrations or temperature.", "known_errors": "Against 10 measured levels of dangling bonds at Si and SiC under SiO₂, HSE06 was 0.58 eV off on average (28% of the gap). That failed our check, as it did no better between like cases than predicting no change. On Si its +1/0 levels were on average 0.31 eV too low (28%), and its 0/−1 levels 0.13 eV too high (12%). On SiC those of a C adatom over a second-layer C, which may not be the measured centre, were 2.01 eV too high (62%). Against 46 measured levels of main-group defects in bulk crystals, placed in the middle of such stacks' channels, HSE06 gave a value for 43, and was 0.13 eV off on average (7% of the gap). That missed our marks, but beat predicting no change between like cases. Against 24 measured levels of transition metals placed likewise, HSE06 was 0.18 eV off on average (13% of the gap). That passed our check. Against 9 measured levels in insulators, which are less surely assigned, HSE06 gave a value for 7, and was 0.54 eV off on average (8% of the insulator's calculated gap), mostly too low. That missed our marks, but beat predicting no change between like cases. Against 36 measured valence offsets at insulators, HSE06 was 0.73 eV off on average (36% of their size), mostly too low. That missed our marks, but beat predicting no change between like cases. HSE06's isotropic hyperfine couplings were a median of 22% from 9 measured ones. That missed our marks, but beat predicting no change between like cases. This stack's HSE06 barrier for holes from GaAs into amorphous HfO₂, as a mean over its interfaces, is 0.19 eV (8%) under the median of 3 laboratories' measurements, which span 0.8 eV. This stack's HSE06 barrier for electrons from the valence edge of GaAs into amorphous HfO₂, as a mean over its interfaces, is 0.06 eV (2%) over one laboratory's measurement. A 4×4 k-mesh moved r²SCAN's formation energies of seven defects by up to 0.03 eV (about 1%) in a stack on Si that is 12 Å wide, and a Si vacancy's by 0.18 eV (about 5%) in one of 11 Å. The search for forms had one round unless the method says two, and it can miss a lower one, above all in a glass. After one round, a harder search put some charge over 0.1 eV lower in r²SCAN in 18 of 70 random defects, by 0.55 eV on average (19% of those formation energies) and up to 1.3. After two, a third round did so in 8 of 50 others, by 0.47 eV on average (23% of those formation energies) and up to 1.0. A state with fewer than two unpaired electrons had our DFT code's light search for lower electronic states, and its standard one lowered none of 180 such states. In 139 defects, VASP's r²SCAN levels on the same structures differed by 0.02 eV on average (0.8% of the first layer's HSE06 gap).", "notes": ["A cell of twice the area moves HSE06's energy of charge +2 by +0.21 eV, +1 by +0.18 eV and 0 by +0.18 eV, so the values aren't converged to better than that.", "At a level outside the gap of GaAs, one of the two charges would in time give its carrier to those bands. It stays at the defect here, since this thin cell's gap is wider or its own atoms hold it."], "conventions": "Edges, levels and orbitals count from each functional's own valence edge of GaAs, where that layer comes nearest to the defect. A formation energy has the Fermi level there, and exchanges atoms with α-Ga and grey As. A solid element has its r²SCAN structure, with rVV10 for As, a dense k-mesh, and no spin unless it's Cr, Mn, Fe, Co or Ni. A hybrid's energy for a metal is a doubtful zero, as the program often warned there of an unstable state, and its search lowered Co and Ni by 0.1 to 0.3 eV an atom. Atoms keep their numbers in the clean stack. The near atoms' places count from the defect's centre, with z across the layers. Each is at its periodic image nearest that, so a bond may cross the cell's edge. An IAO charge is an atom's charge in our DFT code's intrinsic atomic orbitals. A distortion includes any shift of whole layers against each other, which so small a cell can exaggerate.", "the_site_in_the_clean_stack_in_HSE06": {"atoms": [{"atom": "As42", "bonds_angstrom": ["Ga 2.442", "Ga 2.444", "Ga 2.450", "Ga 2.458"], "bond_angles_degrees": [108.3, 108.9, 109.2, 109.6, 110.3, 110.5], "iao_charge": -0.08}]}, "band_edges_eV": {"HSE06": {"GaAs": {"valence": 0.0, "conduction": 1.25}, "amorphous HfO₂": {"valence": -2.23, "conduction": 3.32}}, "HISS": {"GaAs": {"valence": 0.0, "conduction": 1.62}, "amorphous HfO₂": {"valence": -2.62, "conduction": 3.74}}, "TASK": {"GaAs": {"valence": 0.0, "conduction": 1.56}, "amorphous HfO₂": {"valence": -1.83, "conduction": 3.49}}, "r²SCAN": {"GaAs": {"valence": 0.0, "conduction": 0.85}, "amorphous HfO₂": {"valence": -1.68, "conduction": 2.77}}, "G₀W₀ from HSE06, in the bulk crystal, on HSE06's scale, with no like correction to the defect's levels": {"known_error": "G₀W₀'s edges aren't shown to be better than the hybrids'. It has no vertex terms or vibrations, its gap of Si is 1.41 eV, or 26% over the 1.12 measured at room temperature, and a start from r²SCAN made seven crystals' gaps 6 to 15% narrower.", "GaAs": {"valence": -0.58, "conduction": 0.91}}}, "lowest held charges as the Fermi level rises through the gap of GaAs": {"HSE06": ["0", "−1", "−2"], "HISS": ["+1", "0", "−1", "−2"], "TASK": ["0", "−1", "−2"], "r²SCAN": ["0", "−1", "−2"]}, "charge_transition_levels": [{"charges": "+2/+1", "eV": {"HSE06": -0.29, "HISS": -0.23, "TASK": -0.47, "r²SCAN": -0.45}, "against GaAs": {"under the valence edge": ["HSE06", "HISS", "TASK", "r²SCAN"]}, "in_HSE06": {"both_charges_can_be_the_lowest": true, "note": "The two charges differ in their bonds, so the distortion and any relaxation energy include that rebonding, which may have a barrier.", "from the edges of GaAs, eV": {"over_valence": -0.29, "under_conduction": 1.54}, "from the edges of amorphous HfO₂, eV": {"over_valence": 1.94, "under_conduction": 3.62}, "at the fixed atoms of charge +2": {"vertical_level_eV": 0.03, "relaxation_energy_eV": 0.32}, "eV in a cell of twice the area": -0.32}}, {"charges": "+1/0", "eV": {"HSE06": -0.01, "HISS": 0.17, "TASK": -0.1, "r²SCAN": -0.19}, "against GaAs": {"under the valence edge": ["HSE06", "TASK", "r²SCAN"], "in the gap": ["HISS"]}, "in_HSE06": {"both_charges_can_be_the_lowest": true, "note": "The two charges differ in their bonds, so the distortion and any relaxation energy include that rebonding, which may have a barrier.", "from the edges of GaAs, eV": {"over_valence": -0.01, "under_conduction": 1.25}, "from the edges of amorphous HfO₂, eV": {"over_valence": 2.23, "under_conduction": 3.33}, "at the fixed atoms of charge +1": {"vertical_level_eV": 0.26, "relaxation_energy_eV": 0.26}, "at the fixed atoms of charge 0": {"vertical_level_eV": -0.28, "relaxation_energy_eV": 0.28}, "eV in a cell of twice the area": -0.01}}, {"charges": "0/−1", "eV": {"HSE06": 0.43, "HISS": 0.52, "TASK": 0.28, "r²SCAN": 0.22}, "against GaAs": {"in the gap": ["HSE06", "HISS", "TASK", "r²SCAN"]}, "in_HSE06": {"both_charges_can_be_the_lowest": true, "mass_weighted_distortion_angstrom_root_u": 2.7, "from the edges of GaAs, eV": {"over_valence": 0.43, "under_conduction": 0.82}, "from the edges of amorphous HfO₂, eV": {"over_valence": 2.66, "under_conduction": 2.89}, "at the fixed atoms of charge 0": {"vertical_level_eV": 0.69, "relaxation_energy_eV": 0.26}, "at the fixed atoms of charge −1": {"vertical_level_eV": 0.21, "relaxation_energy_eV": 0.22}, "eV in a cell of twice the area": 0.34}}, {"charges": "−1/−2", "eV": {"HSE06": 0.83, "HISS": 0.98, "TASK": 0.75, "r²SCAN": 0.62}, "against GaAs": {"in the gap": ["HSE06", "HISS", "TASK", "r²SCAN"]}, "in_HSE06": {"both_charges_can_be_the_lowest": true, "mass_weighted_distortion_angstrom_root_u": 2.6, "from the edges of GaAs, eV": {"over_valence": 0.83, "under_conduction": 0.42}, "from the edges of amorphous HfO₂, eV": {"over_valence": 3.06, "under_conduction": 2.49}, "at the fixed atoms of charge −1": {"vertical_level_eV": 1.1, "relaxation_energy_eV": 0.27}, "at the fixed atoms of charge −2": {"vertical_level_eV": 0.57, "relaxation_energy_eV": 0.25}, "eV in a cell of twice the area": 0.69}}], "U = E(q+1) + E(q−1) − 2E(q), in eV, by q": {"+1": {"HSE06": 0.29, "HISS": 0.4, "TASK": 0.37, "r²SCAN": 0.27}, "0": {"HSE06": 0.44, "HISS": 0.35, "TASK": 0.38, "r²SCAN": 0.41}, "−1": {"HSE06": 0.4, "HISS": 0.46, "TASK": 0.46, "r²SCAN": 0.4}}, "charge_states": [{"charge": "+2", "formation_energy_eV": {"HSE06": 2.92, "HISS": 2.95, "r²SCAN": 3.03}, "in_HSE06": {"net_spin_moment_mu_B": 0, "atoms": [{"atom": "Ga216", "bonds_angstrom": {"Ga34": 2.426, "Ga37": 2.47}, "bond_angles_degrees": [127.9], "iao_charge": 0.11}], "new_bonds_angstrom": {"Ga34–Ga216": 2.43, "Ga37–Ga216": 2.47}, "largest_move_of_a_host_atom_angstrom": {"within 5 Å": 0.38, "beyond": 0.07}, "localised_orbitals": [{"eV": 0.01, "spin": "both", "filling": 0.0, "share_on_the_near_atoms": 0.72, "largest_shares": {"Ga216": 0.24, "Ga50": 0.09, "Ga53": 0.07, "Ga37": 0.06}}, {"eV": 0.38, "spin": "both", "filling": 0.0, "share_on_the_near_atoms": 0.75, "largest_shares": {"Ga216": 0.26, "Ga53": 0.12, "Ga50": 0.1, "As47": 0.06}}], "included_correction_for_periodic_images_eV": 0.24, "near_atoms_angstrom": {"Ga216": [-0.07, 0.0, -0.1], "Ga37": [1.52, 1.59, -1.13], "Ga34": [-1.56, -1.55, -1.21], "Ga53": [1.64, -1.55, 1.84], "Ga50": [-1.55, 1.69, 1.82], "As29": [2.75, -0.01, -2.59], "As26": [-0.04, 2.83, -2.61], "As28": [-0.03, -2.82, -2.68], "As25": [-2.87, -0.03, -2.65], "As47": [2.82, -2.79, 0.14], "As41": [-2.84, 2.85, 0.16], "As57": [-2.77, 0.01, 3.02], "As43": [-2.93, -2.87, 0.26], "As60": [-0.03, -2.78, 3.06], "As45": [2.89, 2.97, 0.28], "As61": [2.86, 0.09, 3.09], "As58": [0.05, 2.92, 3.1]}}, "change of HSE06's formation energy in a cell of twice the area, eV": 0.21, "higher_forms_without_the_electronic_search": {"HSE06": [{"eV_higher": 0.15, "net_spin_moment_mu_B": 2, "new_bonds_angstrom": {"Ga34–Ga216": 2.58, "Ga37–Ga216": 2.58, "Ga53–Ga216": 2.56}}], "r²SCAN": [{"eV_higher": 0.11, "net_spin_moment_mu_B": 2, "new_bonds_angstrom": {"Ga34–Ga216": 2.55, "Ga37–Ga216": 2.54, "Ga50–Ga216": 2.61, "Ga53–Ga216": 2.58, "Hf189–O204": 2.53}}]}}, {"charge": "+1", "formation_energy_eV": {"HSE06": 2.63, "HISS": 2.73, "r²SCAN": 2.58}, "in_HSE06": {"net_spin_moment_mu_B": 1, "atoms": [{"atom": "Ga216", "bonds_angstrom": {"Ga34": 2.408, "Ga37": 2.452, "Ga53": 2.564}, "bond_angles_degrees": [110.4, 115.6, 120.9], "iao_charge": -0.02}], "new_bonds_angstrom": {"Ga34–Ga216": 2.41, "Ga37–Ga216": 2.45, "Ga53–Ga216": 2.56}, "largest_move_of_a_host_atom_angstrom": {"within 5 Å": 0.34, "beyond": 0.05}, "hirshfeld_spins": {"Ga216": 0.24, "Ga53": 0.17, "Ga37": 0.08, "As60": 0.05}, "hyperfine_couplings_MHz": [{"atom": "Ga53", "isotope": "Ga-69", "isotropic": 188.0, "principal_values": [130.4, 131.2, 302.5]}, {"atom": "Ga216", "isotope": "Ga-69", "isotropic": -93.6, "principal_values": [-188.9, -171.7, 79.6]}, {"atom": "Ga37", "isotope": "Ga-69", "isotropic": 133.1, "principal_values": [104.1, 107.2, 188.1]}, {"atom": "As60", "isotope": "As-75", "isotropic": 37.3, "principal_values": [17.5, 20.6, 73.7]}], "localised_orbitals": [{"eV": 0.2, "spin": "down", "filling": 0.0, "share_on_the_near_atoms": 0.72, "largest_shares": {"Ga216": 0.21, "Ga53": 0.14, "Ga37": 0.08, "As60": 0.04}}, {"eV": 0.58, "spin": "up", "filling": 0.0, "share_on_the_near_atoms": 0.75, "largest_shares": {"Ga216": 0.23, "Ga50": 0.21, "As41": 0.05, "As57": 0.04}}, {"eV": 0.67, "spin": "down", "filling": 0.0, "share_on_the_near_atoms": 0.75, "largest_shares": {"Ga216": 0.23, "Ga50": 0.21, "As41": 0.05, "As47": 0.05}}], "included_correction_for_periodic_images_eV": 0.06, "near_atoms_angstrom": {"Ga216": [0.07, -0.13, 0.0], "Ga37": [1.44, 1.55, -1.15], "Ga34": [-1.52, -1.47, -1.22], "Ga53": [1.47, -1.38, 1.74], "Ga50": [-1.54, 1.67, 1.82], "As29": [2.76, 0.0, -2.6], "As28": [-0.03, -2.82, -2.68], "As26": [-0.04, 2.86, -2.63], "As25": [-2.88, -0.02, -2.66], "As47": [2.8, -2.76, 0.18], "As41": [-2.83, 2.84, 0.16], "As43": [-2.9, -2.85, 0.24], "As57": [-2.76, 0.0, 3.02], "As45": [2.86, 2.93, 0.26], "As60": [0.01, -2.79, 3.07], "As61": [2.87, 0.05, 3.1], "As58": [0.06, 2.91, 3.1]}}, "change of HSE06's formation energy in a cell of twice the area, eV": 0.18}, {"charge": "0", "formation_energy_eV": {"HSE06": 2.62, "HISS": 2.9, "r²SCAN": 2.39}, "in_HSE06": {"net_spin_moment_mu_B": 0, "atoms": [{"atom": "Ga216", "bonds_angstrom": {"Ga37": 2.377, "Ga34": 2.385, "Ga53": 2.557, "Ga50": 2.631}, "bond_angles_degrees": [92.4, 108.3, 112.0, 112.2, 112.2, 117.0], "iao_charge": -0.17}], "new_bonds_angstrom": {"Ga34–Ga216": 2.38, "Ga37–Ga216": 2.38, "Ga50–Ga216": 2.63, "Ga53–Ga216": 2.56}, "largest_move_of_a_host_atom_angstrom": {"within 5 Å": 0.22, "beyond": 0.06}, "localised_orbitals": [{"eV": 0.63, "spin": "both", "filling": 0.0, "share_on_the_near_atoms": 0.73, "largest_shares": {"Ga216": 0.2, "Ga50": 0.14, "Ga53": 0.1, "As47": 0.08}}], "included_correction_for_periodic_images_eV": -0.01, "near_atoms_angstrom": {"Ga216": [0.0, 0.0, 0.0], "Ga37": [1.39, 1.48, -1.24], "Ga34": [-1.44, -1.43, -1.25], "Ga53": [1.31, -1.27, 1.79], "Ga50": [-1.31, 1.41, 1.8], "As47": [2.72, -2.68, 0.21], "As29": [2.81, 0.02, -2.66], "As41": [-2.73, 2.75, 0.22], "As28": [-0.01, -2.83, -2.7], "As25": [-2.88, -0.02, -2.68], "As26": [-0.02, 2.89, -2.68], "As43": [-2.87, -2.81, 0.22], "As45": [2.82, 2.89, 0.21], "As57": [-2.8, 0.01, 3.07], "As60": [-0.02, -2.81, 3.11], "As61": [2.85, 0.06, 3.11], "As58": [0.04, 2.91, 3.12]}}, "change of HSE06's formation energy in a cell of twice the area, eV": 0.18}, {"charge": "−1", "formation_energy_eV": {"HSE06": 3.06, "HISS": 3.42, "r²SCAN": 2.62}, "in_HSE06": {"net_spin_moment_mu_B": 1, "atoms": [{"atom": "Ga216", "bonds_angstrom": {"Ga37": 2.373, "Ga34": 2.383, "Ga53": 2.457, "Ga50": 2.475}, "bond_angles_degrees": [101.1, 108.8, 110.9, 111.1, 111.9, 112.4], "iao_charge": -0.28}], "new_bonds_angstrom": {"Ga34–Ga216": 2.38, "Ga37–Ga216": 2.37, "Ga50–Ga216": 2.47, "Ga53–Ga216": 2.46}, "largest_move_of_a_host_atom_angstrom": {"within 5 Å": 0.11, "beyond": 0.05}, "hirshfeld_spins": {"Ga216": 0.22, "Ga50": 0.15, "Ga53": 0.12, "As47": 0.09}, "hyperfine_couplings_MHz": [{"atom": "Ga50", "isotope": "Ga-69", "isotropic": 437.4, "principal_values": [384.6, 388.3, 539.2]}, {"atom": "Ga53", "isotope": "Ga-69", "isotropic": 344.3, "principal_values": [302.2, 306.1, 424.6]}, {"atom": "As47", "isotope": "As-75", "isotropic": 70.7, "principal_values": [36.5, 38.5, 137.1]}, {"atom": "As41", "isotope": "As-75", "isotropic": 68.7, "principal_values": [36.0, 38.3, 131.7]}], "localised_orbitals": [{"eV": 0.15, "spin": "down", "filling": 1.0, "share_on_the_near_atoms": 0.68, "largest_shares": {"Ga216": 0.18, "Ga37": 0.09, "Ga53": 0.07, "Ga50": 0.06}}, {"eV": 0.26, "spin": "up", "filling": 1.0, "share_on_the_near_atoms": 0.64, "largest_shares": {"Ga216": 0.15, "Ga50": 0.1, "Ga53": 0.09, "As47": 0.07}}, {"eV": 1.0, "spin": "down", "filling": 0.0, "share_on_the_near_atoms": 0.75, "largest_shares": {"Ga216": 0.2, "Ga50": 0.14, "Ga53": 0.12, "As47": 0.07}}], "included_correction_for_periodic_images_eV": 0.06, "near_atoms_angstrom": {"Ga216": [-0.01, 0.02, 0.11], "Ga34": [-1.4, -1.39, -1.21], "Ga37": [1.37, 1.43, -1.21], "Ga53": [1.34, -1.31, 1.68], "Ga50": [-1.32, 1.42, 1.68], "As29": [2.82, 0.01, -2.64], "As28": [-0.01, -2.82, -2.68], "As25": [-2.87, -0.01, -2.66], "As26": [-0.02, 2.88, -2.65], "As47": [2.79, -2.74, 0.22], "As41": [-2.8, 2.81, 0.23], "As43": [-2.86, -2.8, 0.23], "As45": [2.81, 2.88, 0.22], "As57": [-2.79, 0.05, 3.06], "As60": [0.01, -2.8, 3.09], "As61": [2.84, 0.03, 3.09], "As58": [0.0, 2.9, 3.1]}}, "change of HSE06's formation energy in a cell of twice the area, eV": 0.09}, {"charge": "−2", "formation_energy_eV": {"HSE06": 3.88, "HISS": 4.4, "r²SCAN": 3.24}, "in_HSE06": {"net_spin_moment_mu_B": 0, "atoms": [{"atom": "Ga216", "bonds_angstrom": {"Ga50": 2.359, "Ga37": 2.362, "Ga53": 2.365, "Ga34": 2.376}, "bond_angles_degrees": [108.8, 109.0, 109.0, 109.4, 109.8, 110.8], "iao_charge": -0.4}], "new_bonds_angstrom": {"Ga34–Ga216": 2.38, "Ga37–Ga216": 2.36, "Ga50–Ga216": 2.36, "Ga53–Ga216": 2.37}, "largest_move_of_a_host_atom_angstrom": {"within 5 Å": 0.1, "beyond": 0.09}, "localised_orbitals": [{"eV": 0.27, "spin": "both", "filling": 1.0, "share_on_the_near_atoms": 0.7, "largest_shares": {"Ga216": 0.18, "Ga34": 0.16, "Ga37": 0.09, "As43": 0.05}}, {"eV": 0.44, "spin": "both", "filling": 1.0, "share_on_the_near_atoms": 0.7, "largest_shares": {"Ga216": 0.18, "Ga37": 0.11, "Ga53": 0.07, "Ga50": 0.06}}, {"eV": 0.65, "spin": "both", "filling": 1.0, "share_on_the_near_atoms": 0.7, "largest_shares": {"Ga216": 0.17, "Ga50": 0.12, "Ga53": 0.11, "As47": 0.07}}], "included_correction_for_periodic_images_eV": 0.26, "near_atoms_angstrom": {"Ga216": [-0.01, 0.03, 0.2], "Ga34": [-1.37, -1.35, -1.18], "Ga37": [1.36, 1.38, -1.18], "Ga53": [1.37, -1.33, 1.56], "Ga50": [-1.34, 1.43, 1.56], "As29": [2.82, 0.0, -2.64], "As28": [0.0, -2.82, -2.67], "As26": [-0.02, 2.87, -2.63], "As25": [-2.87, -0.01, -2.64], "As43": [-2.84, -2.79, 0.23], "As47": [2.85, -2.8, 0.22], "As45": [2.8, 2.87, 0.23], "As41": [-2.85, 2.86, 0.25], "As57": [-2.78, 0.09, 3.04], "As60": [0.05, -2.78, 3.07], "As61": [2.82, 0.0, 3.08], "As58": [-0.05, 2.89, 3.09]}}, "change of HSE06's formation energy in a cell of twice the area, eV": -0.05}], "to_add_to_HSE06's_formation_energies_eV": {"with Ga from GaAs that is in equilibrium with the element As": 0.93, "with As from GaAs that is in equilibrium with the element Ga": -0.93}, "charges_tried_and_not_held": {"r²SCAN": {"+4": "a hole lay in the stack's own filled states, wholly or in part"}}, "agreement_of_the_functionals": {"formation_energies_of_one_sign": "5 of 5"}, "run_times": ["r²SCAN relaxation in our DFT code (215 atoms): 188 s on 16 vCPUs (AMD EPYC).", "search of the defect's forms with the learned potential PET-MAD, 2 runs (215 atoms): 102 to 192 s each on 16 vCPUs (AMD EPYC, Intel Xeon).", "r²SCAN single point with a search for lower states in our DFT code (215 atoms): 187 s on 32 vCPUs (AMD EPYC).", "r²SCAN rough single points on the proposed forms in our DFT code, 4 runs (215 atoms): 67 to 288 s each on 16 vCPUs (AMD EPYC 9755, Intel Xeon 6975P-C).", "r²SCAN relaxation in our DFT code, 34 runs (215 atoms): 13 to 44 s each on one H100.", "relaxations with a learned potential, and not DFT, 10 runs (215 atoms): 5 to 16 s each on one shared H100.", "r²SCAN single point with a search for lower states in our DFT code, 5 runs (215 atoms): 18 to 28 s each on one H100.", "HSE06 relaxation in our DFT code (215 atoms): 30 s on one H200.", "HSE06 single point with a search for lower states in our DFT code (215 atoms): 75 s on one H200.", "HSE06 relaxation in our DFT code, 12 runs (215 to 430 atoms): 21 to 300 s each on one H100.", "HSE06 single point with a search for lower states in our DFT code, 12 runs (215 atoms): 63 to 521 s each on one H100.", "HISS single point with a search for lower states in our DFT code, 5 runs (215 atoms): 83 to 111 s each on one H100.", "HISS single point with a search for lower states in our DFT code (215 atoms): 84 s on one H200.", "TASK single point with a search for lower states in our DFT code, 5 runs (215 atoms): 19 to 30 s each on one H100.", "TASK single point with a search for lower states in our DFT code (215 atoms): 180 s on 32 vCPUs (AMD EPYC)."]}